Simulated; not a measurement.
{"formula": "TiCo", "space_group": "Pm-3m", "property": "relaxed structure and ground state", "method": {"name": "optB86b-vdW", "program": "VASP 6.6.1", "in_general": "The crystal is relaxed with density functional theory in VASP, a plane-wave PAW code, using optB86b-vdW, a nonlocal van der Waals functional, with spin. DFT starts from a learned potential's guess (PET-MAD or PET-OMat) where that lies near the starting structure, and from the starting structure too where the guess goes far. A few collinear magnetic orders are tried wherever a moment survives, and the relaxation keeps the starting symmetry unless such an order lowers it. All this is at 0 K, for perfectly ordered crystals, without zero-point energy, spin–orbit coupling or a Hubbard U. VASP gives the energies, forces and stresses, and our own optimiser moves the atoms and the cell, with the stress corrected for the finite cutoff.", "caveats": ["This functional's exchange is a GGA's, which makes a magnetic insulator's gap far too narrow, or closes it. In our test rev-vdW-DF2 gave NiCl₂ 1.0 eV, where HSE06 gave 4.2."]}, "notes": ["This functional's exchange is a GGA's, which makes a magnetic insulator's gap far too narrow, or closes it. In our test rev-vdW-DF2 gave NiCl₂ 1.0 eV, where HSE06 gave 4.2."], "values": {"volume_Å3_per_atom": 12.93, "density_g_per_cm3": 6.86, "formation_energy_eV_per_atom": -0.409, "band_gap_eV": 0.0, "magnetic_order": "ferromagnetic", "net_spin_moment_μB_per_formula_unit": 0.8, "largest_atomic_spin_moment_μB": 0.85}, "structure": {"cell": {"a": 2.957}, "sites": [["Ti", "1a", 0, 0, 0], ["Co", "1b", 0.5, 0.5, 0.5]], "relaxed_in": "optB86b-vdW", "starting_structure": "a calculated one from the Materials Project", "before_relaxation": {"space_group": "Pm-3m", "cell": {"a": 2.986}, "sites": [["Ti", "1a", 0, 0, 0], ["Co", "1b", 0.5, 0.5, 0.5]]}}, "notes_on_the_results": {"notes": ["Relaxed TiCo: space group Pm-3m, 2 atoms in the primitive cell, 12.93 Å³ per atom, 6.86 g/cm³", "Neighbours: Ti has 8 Co at 2.56 Å and 6 Ti at 2.96 Å. Co has 8 Ti at 2.56 Å and 6 Co at 2.96 Å.", "Formation energy: −0.409 eV per atom, from ω-Ti (space group P6/mmm; optB86b-vdW puts this form 11 meV per atom lower than hcp Ti) and ferromagnetic hcp Co (space group P6_3/mmc).", "Magnetism: ferromagnetic, with a net moment of 0.80 μB per formula unit (μ₀M = 0.359 T). The moments within atomic spheres, whose radii are about 0.4 of each atom's shortest bond and so grow with it, are Co 0.85 μB.", "This is the lowest state found from five collinear starts. On the structure relaxed from parallel spins, rougher runs with fewer k-points give the states these energies in meV per Co, by the share of Co–Co pairs that are opposed: parallel, −20; all at 2.95 Å (0.5 μB on Co), −7.3; 2/3 at 2.95 Å (0.5 μB on Co), −2.7; 1/3 at 2.95 Å (0.5 μB on Co), −2.0; no moments, 0. With each relaxed and with the full k-points, the best other state lies 21 meV per Co higher.", "Band gap (optB86b-vdW): none, so it is a metal. The density of states at the Fermi level, averaged over about 0.1 eV, is 1.00 per eV per atom. Its spin polarisation is 29%, in favour of the majority spin."]}, "run_times": {"this_calculation": ["VASP, optB86b-vdW single point, 15 runs (light settings): from 13 s (2 atoms, 1,458 k-points) to 3.4 min (8 atoms, 512 k-points, spin-polarised) on 16 vCPUs, summing to 16 min.", "The learned potential PET-OMat, finite-difference Hessian to precondition DFT's relaxation, 17 runs: from 5 s (4 atoms) to 10 s (2 atoms) on 4 vCPUs (AMD EPYC), summing to 2.2 min.", "VASP, optB86b-vdW relaxation, 18 runs: from 64 s (2 atoms, 2,048 k-points, 3 steps) to 52 min (8 atoms, 196 k-points, spin-polarised, 15 steps) on 16 vCPUs, summing to 2.4 h.", "VASP, optB86b-vdW single point with band energies (2 atoms, 4,394 k-points, bands at 146 k-points, spin-polarised): 80 s on 16 vCPUs (AMD EPYC).", "Together these used 44 vCPU-hours."]}}